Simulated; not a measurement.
{"formula": "Lu6IrBr10", "space_group": "P-1", "property": "refractive index and optical absorption", "method": {"name": "r²SCAN+rVV10 by independent particles, moved to HSE06's gap, without excitons, local fields, phonons or spin–orbit coupling", "program": "dft", "known_error": "We have no test on magnets, and in our tests on 54 other crystals with direct gaps over 1.2 eV, it missed the refractive index measured below the gap by 3% on average."}, "notes": ["The onsets share the error of HSE06's gap. We have no test on such magnets, and in our tests on 44 magnetic insulators of 3d metals HSE06 missed the measured gap by 0.7 eV on average.", "Coordinates of k are in the reciprocal axes of the conventional cell.", "The remaining notes are on the crystal's structure and ground state.", "r²SCAN+rVV10 can choose the wrong magnetic order, or give one to a crystal that really has none."], "caution": "Some of these results are doubtful; see the notes after them.", "values": {"refractive_index_at_long_wavelengths": 2.84, "electronic_permittivity": 8.07, "refractive_index_at_589_nm": 2.78, "refractive_index_at_589_nm_by_polarisation": {"at 37° from c": 2.62, "at 32° from b": 2.69, "at 30° from a": 3.02}, "birefringence_at_long_wavelengths": 0.415, "birefringence_at_589_nm": 0.401, "abbe_number": null, "onset_of_direct_absorption_at_1_per_μm_eV": 0.53, "onset_above_band_gap_eV": 0.05, "onset_of_direct_absorption_at_10_per_μm_eV": 0.66, "direct_absorption_at_589_nm_per_μm": 7.4, "efficiency_of_an_ideal_solar_cell_0.5_μm_thick_by_direct_absorption_percent": 7.6}, "structure": {"cell": {"a": 7.078, "b": 8.845, "c": 8.935, "alpha": 108.16, "beta": 97.14, "gamma": 105.39}, "sites": [["Lu", "2i", 0.0188, 0.6981, 0.9038], ["Lu", "2i", 0.1217, 0.0423, 0.7467], ["Lu", "2i", 0.3679, 0.1441, 0.1808], ["Ir", "1a", 0, 0, 0], ["Br", "2i", 0.0888, 0.3741, 0.8214], ["Br", "2i", 0.2082, 0.732, 0.6431], ["Br", "2i", 0.2652, 0.0847, 0.4658], ["Br", "2i", 0.3692, 0.4705, 0.2796], ["Br", "2i", 0.4457, 0.8196, 0.0893]], "relaxed_in": "r²SCAN+rVV10", "starting_structure": "a guess, made by putting other elements into another crystal's structure, and relaxing or resizing it with learned potentials"}, "ground_state": {"method": "r²SCAN+rVV10", "program": "dft", "energy_above_hull_meV_per_atom": 25, "magnetic_order": "ferromagnetic", "kind_of_order_is_decided_in_this_method": false}, "notes_on_the_results": {"notes": ["Every transition is moved up by 0.35 eV, which makes the least direct gap 0.52 eV, as in HSE06. The band gap in HSE06 is 0.48 eV, and without a phonon or the flip of a spin nothing is absorbed between the two.", "The transition across r²SCAN+rVV10's least direct gap, at a point near k = (0.25, −0.39, 0.07), is weak: its Kane energy 2|p|²/m is 0.05 eV, as a mean over polarisations. The first transition at that point whose mean Kane energy is 1 eV or more lies 2.89 eV higher.", "The polarisations' onsets lie close together: their spread, from where one reaches 1 per μm to where all do, is 0.08 eV.", "Up to 8 eV, the mean ε₂, smoothed by 0.1 eV, has 5 peaks, of which the lowest in energy and the most prominent are 7.7 at 0.7 eV, 4.0 at 3.6 eV, 2.9 at 4.2 eV and 6.1 at 6.7 eV.", "Light of 589 nm lies above the direct gap, so the index there is the real part of a complex one, which we haven't tested and which can change fast with the wavelength. The mean index doesn't rise from 656 nm to 486, where it is 2.71 and 2.46, so it has no Abbe number.", "Sunlight (AM1.5G) offers 66.8 mA/cm² above the band gap of 0.48 eV, of which a film 500 nm thick on a mirror, with no reflection at its front, absorbs 39.6. With only the radiative loss of a perfect absorber with that gap, a film's efficiency would be 7.6%. That is as uncertain as the absorption near the edge.", "The shift exceeds the gap that it corrects, so the strength of the absorption near the edge is uncertain. Where that absorption is strong, the index is uncertain too, even at long wavelengths. In a magnet one shift for all transitions is crude, and those within an ion's own shell, which colour many such crystals, are missing. If p, d or f levels of Ir form a band edge, spin–orbit coupling mixes them, which can brighten a weak or forbidden transition, though not one that parity forbids.", "The remaining notes are on the crystal's structure and ground state.", "In r²SCAN+rVV10, a gap as narrow as this crystal's is often half the real one, or less."]}, "run_times": {"this_property": ["HSE06 single point with band energies, 2 runs (17 atoms, 18 k-points, spin-polarised): 2.5 min (bands at 12 k-points) and 3.5 min (bands at 14 k-points) on 16 vCPUs (Intel Xeon).", "PBEsol+U single point (17 atoms, 8 k-points, spin-polarised): 24 s on 4 vCPUs (Intel Xeon).", "HSE06 single point (17 atoms, 18 k-points, spin-polarised): 2.2 min on 16 vCPUs (Intel Xeon).", "r²SCAN+rVV10 single point with independent-particle optics (17 atoms, 96 k-points, 48-point k-mesh for the optics, 242 bands, k·p interpolation between the k-points, spin-polarised): 89 s on 16 vCPUs (AMD EPYC).", "r²SCAN+rVV10 single point with independent-particle optics (17 atoms, 96 k-points, 1 k-point for the optics, 58 empty bands, spin-polarised): 4.0 min on 16 vCPUs (Intel Xeon).", "Together these used 3.7 vCPU-hours."]}}